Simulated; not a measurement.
{"formula": "MgZn3O4", "space_group": "Cm", "property": "Seebeck coefficient against doping and temperature", "of": {"carriers": "holes"}, "method": {"name": "Boltzmann equation at a constant relaxation time, on HSE06's bands with spin–orbit coupling, as our own script fitted them to its levels and r²SCAN's", "program": "The DFT code and BoltzTraP2 26.3.1"}, "notes": ["BoltzTraP2 interpolated the bands from 233 k-points that symmetry leaves distinct, and misses further points near the edges by about 1 meV.", "Each mass is that of one parabolic band with as many holes and the same conductivity or Seebeck coefficient.", "The values without an axis are for grains of all orientations side by side. In so low a symmetry the axes are the conductivity's principal ones, which are found anew at each doping and temperature.", "While one sign of carrier conducts, the coefficient depends on how the relaxation time changes with energy, and not on its length. The second set of values has scattering in proportion to the density of states, which in doped crystals missed measurements by more, nearly always falling short, and sometimes had the wrong sign.", "Doping only moves the Fermi level in the static crystal's bands, which is crude at 10²¹ per cm³. Phonon drag and polarons are left out, and whether the crystal can be so doped or so heated isn't calculated.", "The remaining notes are on the crystal's structure and ground state.", "The gap of an oxide of Zn, Cd, In or tetravalent Sn in r²SCAN is often half the real one."], "caution": "Some of these results are doubtful; see the notes after them.", "structure": {"cell": {"a": 11.784, "b": 3.25, "c": 5.609, "beta": 118.43}, "sites": [["Mg", "2a", 0, 0, 0], ["Zn", "2a", 0.2474, 0, 0.9094], ["Zn", "2a", 0.4985, 0, 0.495], ["Zn", "2a", 0.7481, 0, 0.4147], ["O", "2a", 0.0565, 0, 0.7219], ["O", "2a", 0.3064, 0, 0.3042], ["O", "2a", 0.5571, 0, 0.2204], ["O", "2a", 0.8096, 0, 0.8084]], "relaxed_in": "r²SCAN", "starting_structure": "a calculated one from the Materials Project"}, "values": {"net_doping_per_cm3": [1e+18, 1e+19, 1e+20, 1e+21], "seebeck_coefficient_microvolt_per_K": {"300 K": [651, 454, 266, 117], "600 K": [766, 568, 372, 189], "900 K": [820, 622, 425, 233]}, "seebeck_coefficient_with_scattering_by_density_of_states_microvolt_per_K": {"300 K": [551, 355, 178, 70], "600 K": [684, 486, 294, 133], "900 K": [754, 556, 360, 180]}, "seebeck_coefficient_by_axis_microvolt_per_K": {"best conducting": {"300 K": [634, 437, 252, 114], "600 K": [760, 562, 367, 189], "900 K": [822, 623, 426, 236]}, "second": {"300 K": [665, 467, 275, 118], "600 K": [768, 570, 373, 187], "900 K": [816, 618, 420, 226]}, "third": {"300 K": [674, 476, 286, 124], "600 K": [776, 578, 381, 193], "900 K": [826, 628, 430, 236]}}, "conductivity_over_relaxation_time_1e18_per_ohm_m_s": {"300 K": [0.013, 0.13, 1.3, 12], "600 K": [0.012, 0.12, 1.2, 12], "900 K": [0.011, 0.11, 1.1, 11]}, "conductivity_over_relaxation_time_by_axis_1e18_per_ohm_m_s": {"best conducting": {"300 K": [0.019, 0.19, 1.8, 15], "600 K": [0.016, 0.16, 1.6, 15], "900 K": [0.015, 0.15, 1.5, 14]}, "second": {"300 K": [0.013, 0.13, 1.3, 13], "600 K": [0.013, 0.13, 1.3, 12], "900 K": [0.012, 0.12, 1.2, 12]}, "third": {"300 K": [0.0069, 0.069, 0.7, 7.5], "600 K": [0.0073, 0.073, 0.73, 7.4], "900 K": [0.0072, 0.072, 0.72, 7.1]}}, "fermi_level_below_the_valence_band_top_eV": {"300 K": [-0.12, -0.06, 0.0, 0.1], "600 K": [-0.31, -0.19, -0.07, 0.07], "900 K": [-0.53, -0.35, -0.17, 0.03]}, "conductivity_mass_in_electron_masses": {"300 K": [2.2, 2.2, 2.2, 2.4], "600 K": [2.4, 2.4, 2.4, 2.4], "900 K": [2.5, 2.5, 2.5, 2.6]}, "seebeck_mass_in_electron_masses": {"300 K": [3.4, 3.4, 3.6, 4.4], "600 K": [4.1, 4.1, 4.2, 4.4], "900 K": [4.2, 4.2, 4.2, 4.2]}, "highest_power_factor_over_relaxation_time_1e10_W_per_m_K2_s": {"300 K": 16, "600 K": 41, "900 K": 60}, "doping_at_that_power_factor_per_cm3": {"300 K": 1e+21, "600 K": 1e+21, "900 K": 1e+21}, "seebeck_coefficient_at_that_power_factor_microvolt_per_K": {"300 K": 117, "600 K": 189, "900 K": 233}, "gap_of_these_bands_eV": 3.07}, "ground_state": {"method": "r²SCAN", "program": "dft", "energy_above_hull_meV_per_atom": 25, "magnetic_order": "none"}, "notes_on_the_results": {"notes": ["The bands are r²SCAN's, corrected by a fit to HSE06's own levels at 66 k-points. Near the edges the fit misses a point that is left out of it by about 2 meV, on average.", "The bands have a gap of 3.07 eV, against a gap of 1.81 eV in r²SCAN with spin–orbit coupling.", "Within 0.3 eV of their top, the valence bands have maxima at Γ (one valley) and at Γ (one valley, 0.03 eV lower).", "The highest power factor is sought among the dopings of 10¹⁷ to 10²¹ per cm³ that give the coefficient the carriers' own sign, and leave the Fermi level within 0.5 eV of the gap. At 300, 600 and 900 K it is still rising at one of those limits."], "on_the_method": {"known_error": "In our only tests with gaps over 1 eV in r²SCAN, on three oxides and TiCoSb, whose gaps reach 2.2 eV, it fell short of all 14 measured coefficients, typically by a third."}}, "run_times": {"this_property": ["r²SCAN+SOC single point with band energies, 5 runs (8 atoms, 96 k-points): from 8 s (bands at 18 k-points) to 16 s (bands at 112 k-points) on 16 vCPUs (AMD EPYC), summing to 59 s.", "Gaussian-process model of a hybrid's correction to the bands, 3 runs: 1 to 3 s each on 4 vCPUs (Intel Xeon), summing to 6 s.", "HSE06+SOC single point with band energies, 2 runs (8 atoms, 48 k-points, light settings): 73 s (bands at 20 k-points) and 1.9 min (bands at 28 k-points) on 16 vCPUs.", "BoltzTraP2, band interpolation and Boltzmann transport (8 atoms, 14 bands, 233 irreducible k-points): 11 s on 4 vCPUs (Intel Xeon).", "BoltzTraP2, band interpolation and search for valleys (8 atoms, 14 bands, 233 irreducible k-points): 5 s on 4 vCPUs (Intel Xeon).", "Together these used 67 vCPU-minutes."]}}